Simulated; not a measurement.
{"material": "amorphous SiO₂/largely crystalline HfO₂ with an oxide layer of 50% C and 50% Sr", "family": "dipole layers between amorphous silica and largely crystalline hafnia", "design": {"dopant": "C", "codopant": "Sr", "share": 50}, "added_cations_1e14_per_cm2": {"C": 3.63, "Sr": 3.63}, "method": "Learned potentials made this structure. NEP89 quenched the two films, and PET-MAD relaxed them, and then, with every mass set to 25 u, melted the middle of the stack at 5000 K, held it at 3200 K for 4.5 ps, cooled it to 1400 K in 9 ps and then to 100 K, and relaxed it. r²SCAN at 500 eV (PAW, Γ point, dipole correction) then relaxed it for up to 12 steps, towards 0.12 eV/Å. Atoms tagged 0 stayed where the potentials put them, and those tagged 2 moved as one body. The undoped stacks' and crystalline oxides' values were calculated beforehand in the DFT code, with the same PAW files. A threshold shift is the vacuum step of a blank, which is the same stack with a layer of HfO₂, less this stack's. In trials with C alone, no chain of bonds joined the silica to the hafnia in 12 of 16 cells. The shift of such a cell is that of two separate faces with the oxide between them, and not of a bonded gate stack. About half of the carbon was free CO₂.", "check_against_measurements": "This method missed its check: for six elements, differences between mean shifts were 0.32 V off, where 0.25 was allowed and predicting no change gives 0.44. That supports a large change's direction, and not its size. The other quantities are unchecked. No measured shift was compared for C. Measured with Sr alone, in other stacks: the most negative of five caps of unknown dose (Kirsch et al., Applied Physics Letters, 2008), whose shifts were 0.25 to 0.6 V in size (Sivasubramani et al., VLSI Symposium 2007).", "limits": "There is no silicon channel, gate metal or fixed charge, and the layer was put at the interface by hand. The potentials have no explicit long-range electrostatics. PET-MAD's energies favour large dipoles more than r²SCAN's do, so it probably exaggerates differences between layers. The slab's free faces can set its gap. The melt's height is fixed by an assumed volume for each oxide, which the added thickness mostly repeats.", "note": "This is one small glass. Its step scatters from glass to glass by 0.6 to 1.2 V, depending on the layer, so only the mean of many is a prediction. A state's shares are as the DFT code divides it among the atoms, and another division would give other shares.", "zero_of_the_shifts": "The blank only adds HfO₂ to HfO₂, which should shift nothing, yet its vacuum step lies 0.26 ± 0.05 V from that of the stack with no layer, for an unknown cause. So the zero of these shifts is unsure by about that much, and those from the blank were mostly more negative than the measured ones.", "threshold_shift_of_all_cells_V": {"mean": -0.908, "standard_error": 0.102, "cells": 125, "mean_from_the_stack_with_no_layer": -0.639}, "r2SCAN": {"vacuum_step_hafnia_less_silica_eV": -2.14, "slab_gap_eV": 3.614, "highest_filled_state_shares": {"O": 0.94, "Si": 0.04, "Hf": 0.0, "Sr": 0.02, "C": 0.0}, "lowest_empty_state_shares": {"O": 0.4, "Si": 0.0, "Hf": 0.6, "Sr": 0.0, "C": 0.0}, "threshold_shift_V": 0.995, "largest_force_left_eV_per_angstrom": 0.087, "dopants": {"C": {"effective_coordination_number": 2.48, "oxygen_bond_angstrom": 1.221, "share_of_its_oxygens_on_Si": 0.0, "share_of_its_oxygens_on_Hf": 0.1}, "Sr": {"effective_coordination_number": 6.24, "oxygen_bond_angstrom": 2.525, "share_of_its_oxygens_on_Si": 0.33, "share_of_its_oxygens_on_Hf": 0.52}}, "Si_O_Si_bridges": 45, "oxygens_on_one_Si": 6, "O_O_bonds": 0}, "structure_from_the_learned_potentials": {"cell_angstrom": [10.5, 10.5, 30.0], "elements": "O O O O O O O O O Si O O Si Si O Si Si Si O O O O O O O Si O O O O O Si O O O O O O O O O O Si Si Si O Si O O O Si O O O Si Si O O Si Si Si O Si O Si Si O O Si O Si Si O Hf O O Hf Hf Hf O O Hf Hf O O O O Hf O O O O Hf Hf Hf Hf Hf O O O O Hf Hf O O O Hf O Hf O O O Hf Hf O O Hf O O Hf O Hf O O O Hf Hf O O O O O O Hf O O O O O O O O O O O Sr O C Sr O O C O O O C Sr O O O O O C Sr", "tags": "01101110110101000101001000100111001000011100110111111101000100000100111121112212122111121122111111222112222212221121222222121221111122122212111111111111111111111111", "positions_angstrom": [[2.528, 2.356, 8.018], [2.686, 8.336, 11.158], [1.445, 10.076, 9.42], [9.384, 2.866, 5.745], [2.62, 2.946, 12.388], [0.571, 4.824, 11.734], [8.741, 3.1, 14.907], [5.701, 1.542, 8.403], [4.674, 2.191, 10.904], [1.7, 8.492, 9.902], [9.777, 0.232, 6.015], [0.122, 8.407, 10.425], [1.121, 2.605, 8.792], [9.055, 2.927, 13.318], [4.651, 5.591, 5.476], [5.046, 5.304, 8.63], [5.757, 1.38, 6.791], [10.332, 9.927, 9.793], [10.267, 6.33, 7.831], [0.12, 2.633, 12.983], [6.161, 8.542, 8.133], [0.676, 4.146, 8.636], [2.104, 6.619, 13.671], [8.3, 8.687, 6.464], [2.06, 7.514, 8.616], [2.782, 2.344, 6.4], [3.245, 0.319, 11.84], [6.246, 7.569, 5.69], [6.214, 5.723, 7.598], [9.634, 0.576, 10.68], [7.867, 9.701, 11.769], [9.503, 5.425, 11.635], [2.756, 3.814, 5.712], [6.211, 10.37, 6.316], [7.181, 1.663, 10.446], [10.495, 1.789, 7.951], [9.468, 9.701, 8.47], [2.093, 6.323, 6.306], [4.251, 1.66, 6.177], [4.984, 9.161, 10.537], [1.093, 2.449, 10.406], [7.016, 7.589, 10.606], [6.706, 8.83, 6.636], [8.045, 3.649, 6.332], [3.866, 9.327, 11.754], [4.651, 1.717, 13.61], [3.29, 5.213, 6.294], [6.927, 7.999, 13.449], [8.674, 4.37, 12.615], [4.852, 6.653, 9.518], [3.846, 1.801, 12.257], [5.676, 3.984, 9.418], [4.35, 8.898, 13.248], [8.937, 6.895, 12.189], [1.117, 7.121, 7.345], [8.165, 0.759, 11.389], [1.428, 1.684, 5.751], [7.371, 4.934, 5.504], [9.78, 4.975, 8.597], [1.134, 3.239, 11.839], [6.162, 5.963, 5.993], [6.855, 2.518, 6.355], [9.676, 9.382, 6.899], [8.59, 4.231, 7.772], [10.389, 1.69, 6.319], [5.758, 8.016, 9.653], [3.717, 4.89, 7.824], [0.492, 8.458, 6.654], [7.672, 8.077, 12.017], [9.163, 5.291, 10.063], [5.814, 2.374, 9.798], [8.55, 3.505, 16.487], [3.578, 9.004, 24.524], [3.812, 3.941, 19.092], [3.615, 3.325, 17.333], [3.222, 7.574, 19.513], [1.829, 2.603, 24.094], [1.83, 7.852, 24.092], [10.368, 4.006, 19.173], [7.081, 6.563, 24.461], [8.661, 0.254, 18.551], [3.578, 5.188, 22.994], [5.329, 7.851, 24.093], [6.079, 4.706, 14.484], [10.035, 3.496, 17.207], [3.305, 2.327, 20.168], [5.343, 5.409, 18.711], [0.083, 10.439, 22.993], [0.048, 0.007, 20.896], [10.379, 5.832, 15.324], [0.077, 3.754, 24.518], [5.328, 9.319, 22.705], [1.857, 0.872, 20.323], [5.207, 1.259, 20.353], [5.227, 6.668, 20.272], [8.956, 1.195, 20.263], [5.341, 8.572, 14.982], [7.034, 5.744, 20.735], [0.08, 6.564, 24.46], [3.58, 1.314, 24.467], [1.83, 4.068, 22.702], [7.039, 9.559, 18.299], [3.823, 9.231, 18.424], [8.832, 9.322, 22.701], [1.831, 1.341, 22.512], [8.832, 6.593, 22.506], [8.829, 2.601, 24.087], [0.08, 9.006, 24.518], [7.158, 4.299, 18.719], [7.076, 3.752, 24.514], [5.326, 1.34, 22.506], [7.08, 1.312, 24.458], [8.962, 6.802, 20.352], [1.797, 6.426, 20.345], [5.329, 6.59, 22.509], [2.101, 10.267, 18.663], [5.328, 2.602, 24.088], [8.829, 4.071, 22.699], [8.835, 1.343, 22.504], [0.079, 5.187, 22.992], [1.832, 6.59, 22.509], [7.08, 10.436, 22.992], [7.404, 2.651, 17.291], [3.579, 3.755, 24.52], [0.29, 7.664, 20.057], [7.078, 5.188, 22.992], [3.579, 10.437, 22.998], [0.06, 5.237, 20.902], [8.515, 3.113, 19.813], [7.79, 4.929, 16.758], [3.652, 5.386, 20.863], [3.666, 10.419, 20.877], [1.832, 9.316, 22.7], [8.831, 7.854, 24.089], [8.222, 8.183, 19.188], [3.579, 6.563, 24.464], [0.08, 1.313, 24.464], [5.327, 4.069, 22.698], [1.803, 4.844, 18.967], [7.08, 9.004, 24.517], [7.063, 0.395, 20.781], [5.305, 6.632, 15.277], [8.92, 5.452, 18.92], [0.417, 2.198, 19.756], [5.709, 3.044, 19.595], [1.834, 4.637, 16.183], [4.012, 8.952, 16.501], [1.036, 1.054, 15.625], [8.052, 6.259, 14.716], [5.602, 8.35, 19.263], [5.269, 0.258, 18.575], [10.464, 6.83, 16.14], [1.709, 1.976, 15.454], [8.26, 1.637, 12.768], [9.567, 7.742, 16.129], [2.928, 6.244, 12.944], [10.476, 9.029, 18.047], [0.945, 6.885, 16.98], [6.725, 9.194, 16.381], [3.76, 5.855, 12.242], [3.958, 4.873, 15.075], [0.369, 0.124, 15.807], [5.097, 5.367, 14.909], [5.247, 2.601, 15.647]]}, "structure_after_r2SCAN": {"cell_angstrom": [10.5, 10.5, 30.0], "elements": "O O O O O O O O O Si O O Si Si O Si Si Si O O O O O O O Si O O O O O Si O O O O O O O O O O Si Si Si O Si O O O Si O O O Si Si O O Si Si Si O Si O Si Si O O Si O Si Si O Hf O O Hf Hf Hf O O Hf Hf O O O O Hf O O O O Hf Hf Hf Hf Hf O O O O Hf Hf O O O Hf O Hf O O O Hf Hf O O Hf O O Hf O Hf O O O Hf Hf O O O O O O Hf O O O O O O O O O O O Sr O C Sr O O C O O O C Sr O O O O O C Sr", "tags": "01101110110101000101001000100111001000011100110111111101000100000100111121112212122111121122111111222112222212221121222222121221111122122212111111111111111111111111", "positions_angstrom": [[2.528, 2.356, 8.018], [2.741, 8.309, 11.102], [1.499, 10.073, 9.35], [9.384, 2.866, 5.745], [2.715, 2.903, 12.393], [0.69, 4.775, 11.686], [8.773, 2.807, 14.678], [5.701, 1.542, 8.403], [4.699, 2.171, 10.842], [1.735, 8.504, 9.877], [9.777, 0.232, 6.015], [0.167, 8.454, 10.426], [1.121, 2.605, 8.792], [9.139, 2.802, 13.124], [4.651, 5.591, 5.476], [5.046, 5.304, 8.63], [5.757, 1.38, 6.791], [10.395, 9.948, 9.742], [10.267, 6.33, 7.831], [0.215, 2.534, 12.878], [6.161, 8.542, 8.133], [0.676, 4.146, 8.636], [2.36, 6.455, 13.545], [8.3, 8.687, 6.464], [2.06, 7.514, 8.616], [2.782, 2.344, 6.4], [3.264, 0.273, 11.762], [6.246, 7.569, 5.69], [6.214, 5.723, 7.598], [9.72, 0.64, 10.58], [7.986, 9.628, 11.54], [9.626, 5.367, 11.595], [2.756, 3.814, 5.712], [6.211, 10.37, 6.316], [7.231, 1.665, 10.342], [10.495, 1.789, 7.951], [9.468, 9.701, 8.47], [2.093, 6.323, 6.306], [4.251, 1.66, 6.177], [5.069, 9.143, 10.506], [1.2, 2.409, 10.383], [7.099, 7.493, 10.489], [6.706, 8.83, 6.636], [8.045, 3.649, 6.332], [3.922, 9.296, 11.679], [4.788, 1.55, 13.471], [3.29, 5.213, 6.294], [7.075, 7.945, 13.267], [8.788, 4.281, 12.51], [4.846, 6.654, 9.508], [3.91, 1.73, 12.185], [5.697, 3.999, 9.414], [4.427, 8.816, 13.132], [9.082, 6.848, 12.102], [1.117, 7.121, 7.345], [8.217, 0.71, 11.215], [1.428, 1.684, 5.751], [7.371, 4.934, 5.504], [9.78, 4.975, 8.597], [1.245, 3.196, 11.796], [6.162, 5.963, 5.993], [6.855, 2.518, 6.355], [9.676, 9.382, 6.899], [8.59, 4.231, 7.772], [10.389, 1.69, 6.319], [5.8, 7.978, 9.624], [3.717, 4.89, 7.824], [0.492, 8.458, 6.654], [7.823, 8.01, 11.848], [9.193, 5.249, 10.059], [5.847, 2.391, 9.763], [8.784, 3.203, 16.228], [3.911, 8.507, 24.058], [4.112, 3.515, 18.642], [3.926, 2.902, 16.89], [3.581, 7.136, 19.158], [2.162, 2.106, 23.628], [2.163, 7.355, 23.626], [10.701, 3.576, 18.749], [7.414, 6.066, 23.995], [9.023, -0.152, 18.108], [3.911, 4.691, 22.528], [5.662, 7.354, 23.627], [6.359, 4.51, 14.056], [10.32, 3.164, 16.794], [3.625, 1.887, 19.721], [5.622, 5.007, 18.292], [0.416, 9.941, 22.527], [0.373, -0.439, 20.444], [10.58, 5.435, 14.906], [0.41, 3.257, 24.052], [5.661, 8.821, 22.238], [2.167, 0.454, 19.873], [5.53, 0.856, 19.915], [5.514, 6.247, 19.841], [9.302, 0.781, 19.81], [5.537, 8.327, 14.728], [7.358, 5.28, 20.28], [0.413, 6.067, 23.994], [3.914, 0.817, 24.0], [2.163, 3.57, 22.236], [7.366, 9.185, 17.976], [4.141, 8.859, 18.146], [9.165, 8.825, 22.234], [2.165, 0.844, 22.046], [9.166, 6.096, 22.04], [9.162, 2.104, 23.621], [0.413, 8.508, 24.052], [7.454, 3.942, 18.453], [7.41, 3.255, 24.048], [5.659, 0.842, 22.04], [7.414, 0.815, 23.991], [9.319, 6.39, 19.913], [2.131, 5.962, 19.894], [5.662, 6.093, 22.043], [2.388, 9.842, 18.249], [5.661, 2.105, 23.622], [9.162, 3.574, 22.233], [9.168, 0.845, 22.038], [0.412, 4.69, 22.526], [2.165, 6.092, 22.043], [7.413, 9.939, 22.526], [7.733, 2.297, 17.081], [3.912, 3.258, 24.054], [0.642, 7.216, 19.622], [7.412, 4.69, 22.526], [3.912, 9.94, 22.532], [0.419, 4.777, 20.466], [8.882, 2.723, 19.487], [7.964, 4.597, 16.484], [3.961, 4.914, 20.427], [3.997, 9.958, 20.399], [2.165, 8.819, 22.234], [9.164, 7.357, 23.623], [8.567, 7.774, 18.786], [3.912, 6.065, 23.998], [0.413, 0.816, 23.998], [5.66, 3.572, 22.232], [2.132, 4.41, 18.514], [7.413, 8.506, 24.051], [7.397, -0.068, 20.293], [5.524, 6.374, 14.92], [9.29, 5.052, 18.505], [0.739, 1.736, 19.246], [6.008, 2.662, 19.247], [2.102, 4.172, 15.659], [4.227, 8.59, 16.244], [1.341, 0.606, 15.233], [8.203, 6.145, 14.572], [5.945, 7.961, 18.944], [5.592, -0.119, 18.16], [10.781, 6.424, 15.713], [2.021, 1.526, 15.056], [8.307, 1.539, 12.604], [9.958, 7.414, 15.716], [3.141, 6.106, 12.756], [10.819, 8.626, 17.628], [1.274, 6.409, 16.535], [7.008, 8.804, 16.086], [3.93, 5.74, 11.992], [4.245, 4.573, 14.704], [0.661, -0.317, 15.411], [5.358, 5.114, 14.52], [5.71, 2.405, 15.336]]}, "run_times": ["melt and quench of 2 cells with the learned potential PET-MAD, 64 runs (164 atoms): 3,120 to 6,365 s each on 4 vCPUs (AMD EPYC, Intel Xeon).", "r²SCAN relaxation, 126 runs (164 atoms): 110 to 1,113 s each on 16 vCPUs (AMD EPYC, Intel Xeon).", "HSE06 single point, 4 runs (164 atoms): 417 to 576 s each on 16 vCPUs (AMD EPYC)."]}